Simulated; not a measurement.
{"formula": "Ru2PdGa4", "space_group": "I4/mmm", "property": "plasma frequency and Fermi velocity", "method": {"name": "r²SCAN", "program": "The DFT code and BoltzTraP2 26.3.1", "known_error": "In our tests on 28 metals, its plasma frequencies missed the measured ones by 13% in the median and were mostly too high, most of all in the magnets Fe and FeSn, at 1.7 and 2.6 times the measured."}, "notes": ["BoltzTraP2 interpolated the bands from 1183 irreducible k-points. The sums over the Fermi surface are at 300 K, without spin–orbit coupling. The plasma frequency is Drude's, unscreened. All electrons are taken to have one mean free path λ, which isn't calculated. Correlations that make electrons heavier are left out."], "values": {"plasma_frequency_eV": 4.91, "rms_fermi_velocity_1e5_m_per_s": 6.03, "resistivity_times_mean_free_path_1e-16_ohm_m2": 13.5, "lowest_plasma_frequency_eV": 4.55, "highest_plasma_frequency_eV": 5.07, "resistivity_times_mean_free_path_along_best_axis_1e-16_ohm_m2": 13.1, "resistivity_times_mean_free_path_along_worst_axis_1e-16_ohm_m2": 14.5}, "structure": {"cell": {"a": 5.98, "c": 5.924}, "sites": [["Ru", "4c", 0, 0.5, 0], ["Pd", "2a", 0, 0, 0], ["Ga", "8f", 0.25, 0.25, 0.25]], "relaxed_in": "r²SCAN", "starting_structure": "a calculated one from the Alexandria database"}, "ground_state": {"method": "r²SCAN", "program": "dft", "energy_above_hull_meV_per_atom": 85, "magnetic_order": "none"}, "notes_on_the_results": {"notes": ["The plasma frequency is 5.07 eV in the ab plane and 4.55 along c, with a root mean square of 4.91. On their own k-mesh, these sums have 0.38 states per eV and atom at the Fermi level.", "The resistivity times λ is 13.1 × 10⁻¹⁶ Ω m² in the ab plane and 14.5 along c, with a harmonic mean of 13.5."]}, "run_times": {"this_property": ["r²SCAN single point with band energies, 2 runs (7 atoms, 8×8×8 k-mesh): 21 s (bands at 75 k-points) and 24 s (bands at 180 k-points) on 4 vCPUs (Intel Xeon).", "r²SCAN single point with band energies, 5 runs (7 atoms, 8×8×8 k-mesh): from 5 s (bands at 453 k-points) to 28 s (bands at 320 k-points) on 16 vCPUs, summing to 79 s.", "BoltzTraP2, band interpolation and Boltzmann transport, 4 runs (7 atoms, 5 bands): from 8 s (75 irreducible k-points) to 18 s (1,183 irreducible k-points) on 4 vCPUs (Intel Xeon), summing to 46 s.", "Together these used 27 vCPU-minutes."]}}